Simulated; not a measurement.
{"series": "H beside N on the Si site of Si in a stack of nitrided SiO₂ on Si(001), by its depth at interface 1, Si(001) under nitrided SiO₂", "what_changes": "its depth, and with it the local bonds and strain, which differ from site to site", "about": "These values are gathered from the members' own records, and the series may have further members that aren't given here. A pair of members is compared in the methods that have both. The methods disagree on it if two put it in opposite orders, each by more than any stated margin, and it's otherwise too close to tell if one is within that margin. Signs are counted likewise. A percentage is null where the mean size is within the margin. Agreement between methods doesn't show that they're right.", "quantities": [{"quantity": "the binding energy against the free atoms or radicals, in eV, with the Fermi level at mid-gap in Si", "methods_and_checks": ["Plane-wave PAW DFT, with waves that fade out about a cutoff of 510 eV and end at 561, the one k-point (¼, ¼, ¼) and 0.01 eV of Gaussian smearing. The meta-GGA r²SCAN and the screened hybrid HSE06 each relaxed all the atoms, at a fixed lattice. The learned potential PET-MAD proposed the forms. Each defect is in its lowest held charge, and a group such as OH is whole unless a note says otherwise. A layer's band edges are calculated apart, in the same functional on a k-mesh, and lined up by the potential at its inner atoms. They are the bulk material's, and lack a thin layer's confinement, though a monolayer's are those of the lone sheet. A crystal's have r²SCAN's shift from spin–orbit coupling, which nothing else has, and a glass's lie in the tails of its bands. Against 10 measured activation energies of H₂'s reaction with dangling bonds and of the H's loss, with zero-point terms, HSE06 was 0.35 eV off on average (16% of their size). That missed our marks, but beat predicting no change between like cases. The others' mean misses were: HISS 0.36 eV (17%), r²SCAN 0.39 eV (18%). At the Si and Ge of a channel, its barriers counted from H₂ in the gas were on average 0.33 eV too low (21%), and its energies to free an H atom 0.48 eV too high (18%). Some of the measured barriers count from H₂ dissolved in the oxide, which could move that first error by 0.1 eV (6%) either way. Those are all in Si, SiGe, SiC or SiO₂, and no other material's, passivant's or step's energy was checked. r²SCAN's anharmonic X–H stretches were on average 2.6% from 12 measured ones, some of them on free surfaces. That failed our check, as it did no better between like cases than predicting no change. Against 10 measured levels of dangling bonds at Si and SiC under SiO₂, HSE06 was 0.58 eV off on average (28% of the gap). That failed our check, as it did no better between like cases than predicting no change. On Si its +1/0 levels were on average 0.31 eV too low (28%), and its 0/−1 levels 0.13 eV too high (12%). On SiC those of a C adatom over a second-layer C, which may not be the measured centre, were 2.01 eV too high (62%). Against 46 measured levels of main-group defects in bulk crystals, placed in the middle of such stacks' channels, HSE06 gave a value for 43, and was 0.13 eV off on average (7% of the gap). That missed our marks, but beat predicting no change between like cases. Against 24 measured levels of transition metals placed likewise, HSE06 was 0.18 eV off on average (13% of the gap). That passed our check. Against 9 measured levels in insulators, which are less surely assigned, HSE06 gave a value for 7, and was 0.54 eV off on average (8% of the insulator's calculated gap), mostly too low. That missed our marks, but beat predicting no change between like cases. Against 36 measured valence offsets at insulators, HSE06 was 0.73 eV off on average (36% of their size), mostly too low. That missed our marks, but beat predicting no change between like cases. HSE06's isotropic hyperfine couplings were a median of 22% from 9 measured ones. That missed our marks, but beat predicting no change between like cases."], "members": [{"member": "at a depth of 2.6 Å (Si121, which was bonded to two O and two Si)", "note": "In HSE06's charge +2, +1 and 0 the passivant isn't bonded to N263, as it is in the rest. A level between the two sorts moves the passivant, which may have a barrier. Bare: In HSE06 these atoms have left their sites in the clean stack, by up to 2.7 Å: in charge +1, −1 and −2, Si114 and O235; in charge 0, N263 and Si114. The energies and levels of such a charge include that rearrangement. Bare: In charge 0 the atoms ended in different forms in HSE06 and r²SCAN, so part of their difference is one of structure. Bare: In HSE06's charge +1 the defect's rebonding has left Si104 short of a bond, about 4 Å away and 4.1 Å into the Si from interface 1, Si(001) under nitrided SiO₂. A carrier on such an atom counts as staying at the defect, but the place given and the model of the images don't follow it there. With the passivant: In HSE06 these atoms have left their sites in the clean stack, by up to 2.5 Å: in charge +2, +1 and 0, N263 and Si114; in charge −1 and −2, Si114 and O235. The energies and levels of such a charge include that rearrangement. With the passivant: In charge 0 the atoms ended in different forms in HSE06 and r²SCAN, so part of their difference is one of structure.", "HSE06": 3.74, "HISS": 3.93, "r²SCAN": 3.59}, {"member": "at a depth of 4.2 Å (Si102, which was bonded to four Si)", "note": "Bare: In charge +1 the atoms ended in different forms in HSE06 and r²SCAN, so part of their difference is one of structure.", "HSE06": 3.19, "HISS": 3.26, "r²SCAN": 3.19}, {"member": "at a depth of 7.6 Å (Si72, which was bonded to four Si)", "note": "In HSE06's charge 0 the passivant isn't bonded to N263, as it is in the rest. A level between the two sorts moves the passivant, which may have a barrier.", "HSE06": 2.94, "HISS": 3.01, "r²SCAN": 2.95}], "agreement": {"margin": 0.05, "all methods": {"on_each_member's_sign": {"agree": 3, "disagree": 0}, "on_each_pair's_order": {"agree": 3, "disagree": 0}}, "HISS against HSE06": {"on_each_member's_sign": {"agree": 3, "disagree": 0}, "on_each_pair's_order": {"agree": 3, "disagree": 0}, "mean_difference": 0.11, "mean_absolute_difference_as_percent_of_the_mean_size": 3.3, "mean_absolute_difference_in_changes_between_members_as_percent_of_their_mean_size": 15.0}, "r²SCAN against HSE06": {"on_each_member's_sign": {"agree": 3, "disagree": 0}, "on_each_pair's_order": {"agree": 3, "disagree": 0}, "mean_difference": -0.0467, "mean_absolute_difference_as_percent_of_the_mean_size": 1.6, "mean_absolute_difference_in_changes_between_members_as_percent_of_their_mean_size": 20.0}}}, {"quantity": "the energy that passivation takes up, in eV, with atoms exchanged with their elements and the Fermi level at mid-gap in Si", "methods_and_checks": ["Plane-wave PAW DFT, with waves that fade out about a cutoff of 510 eV and end at 561, the one k-point (¼, ¼, ¼) and 0.01 eV of Gaussian smearing. The meta-GGA r²SCAN and the screened hybrid HSE06 each relaxed all the atoms, at a fixed lattice. The learned potential PET-MAD proposed the forms. Each defect is in its lowest held charge, and a group such as OH is whole unless a note says otherwise. A layer's band edges are calculated apart, in the same functional on a k-mesh, and lined up by the potential at its inner atoms. They are the bulk material's, and lack a thin layer's confinement, though a monolayer's are those of the lone sheet. A crystal's have r²SCAN's shift from spin–orbit coupling, which nothing else has, and a glass's lie in the tails of its bands. Against 10 measured activation energies of H₂'s reaction with dangling bonds and of the H's loss, with zero-point terms, HSE06 was 0.35 eV off on average (16% of their size). That missed our marks, but beat predicting no change between like cases. The others' mean misses were: HISS 0.36 eV (17%), r²SCAN 0.39 eV (18%). At the Si and Ge of a channel, its barriers counted from H₂ in the gas were on average 0.33 eV too low (21%), and its energies to free an H atom 0.48 eV too high (18%). Some of the measured barriers count from H₂ dissolved in the oxide, which could move that first error by 0.1 eV (6%) either way. Those are all in Si, SiGe, SiC or SiO₂, and no other material's, passivant's or step's energy was checked. r²SCAN's anharmonic X–H stretches were on average 2.6% from 12 measured ones, some of them on free surfaces. That failed our check, as it did no better between like cases than predicting no change. Against 10 measured levels of dangling bonds at Si and SiC under SiO₂, HSE06 was 0.58 eV off on average (28% of the gap). That failed our check, as it did no better between like cases than predicting no change. On Si its +1/0 levels were on average 0.31 eV too low (28%), and its 0/−1 levels 0.13 eV too high (12%). On SiC those of a C adatom over a second-layer C, which may not be the measured centre, were 2.01 eV too high (62%). Against 46 measured levels of main-group defects in bulk crystals, placed in the middle of such stacks' channels, HSE06 gave a value for 43, and was 0.13 eV off on average (7% of the gap). That missed our marks, but beat predicting no change between like cases. Against 24 measured levels of transition metals placed likewise, HSE06 was 0.18 eV off on average (13% of the gap). That passed our check. Against 9 measured levels in insulators, which are less surely assigned, HSE06 gave a value for 7, and was 0.54 eV off on average (8% of the insulator's calculated gap), mostly too low. That missed our marks, but beat predicting no change between like cases. Against 36 measured valence offsets at insulators, HSE06 was 0.73 eV off on average (36% of their size), mostly too low. That missed our marks, but beat predicting no change between like cases. HSE06's isotropic hyperfine couplings were a median of 22% from 9 measured ones. That missed our marks, but beat predicting no change between like cases."], "members": [{"member": "at a depth of 2.6 Å (Si121, which was bonded to two O and two Si)", "note": "In HSE06's charge +2, +1 and 0 the passivant isn't bonded to N263, as it is in the rest. A level between the two sorts moves the passivant, which may have a barrier. Bare: In HSE06 these atoms have left their sites in the clean stack, by up to 2.7 Å: in charge +1, −1 and −2, Si114 and O235; in charge 0, N263 and Si114. The energies and levels of such a charge include that rearrangement. Bare: In charge 0 the atoms ended in different forms in HSE06 and r²SCAN, so part of their difference is one of structure. Bare: In HSE06's charge +1 the defect's rebonding has left Si104 short of a bond, about 4 Å away and 4.1 Å into the Si from interface 1, Si(001) under nitrided SiO₂. A carrier on such an atom counts as staying at the defect, but the place given and the model of the images don't follow it there. With the passivant: In HSE06 these atoms have left their sites in the clean stack, by up to 2.5 Å: in charge +2, +1 and 0, N263 and Si114; in charge −1 and −2, Si114 and O235. The energies and levels of such a charge include that rearrangement. With the passivant: In charge 0 the atoms ended in different forms in HSE06 and r²SCAN, so part of their difference is one of structure.", "HSE06": -1.48, "HISS": -1.67, "r²SCAN": -1.25}, {"member": "at a depth of 4.2 Å (Si102, which was bonded to four Si)", "note": "Bare: In charge +1 the atoms ended in different forms in HSE06 and r²SCAN, so part of their difference is one of structure.", "HSE06": -0.92, "HISS": -0.99, "r²SCAN": -0.85}, {"member": "at a depth of 7.6 Å (Si72, which was bonded to four Si)", "note": "In HSE06's charge 0 the passivant isn't bonded to N263, as it is in the rest. A level between the two sorts moves the passivant, which may have a barrier.", "HSE06": -0.68, "HISS": -0.75, "r²SCAN": -0.62}], "agreement": {"margin": 0.05, "all methods": {"on_each_member's_sign": {"agree": 3, "disagree": 0}, "on_each_pair's_order": {"agree": 3, "disagree": 0}}, "HISS against HSE06": {"on_each_member's_sign": {"agree": 3, "disagree": 0}, "on_each_pair's_order": {"agree": 3, "disagree": 0}, "mean_difference": -0.11, "mean_absolute_difference_as_percent_of_the_mean_size": 10.7, "mean_absolute_difference_in_changes_between_members_as_percent_of_their_mean_size": 15.0}, "r²SCAN against HSE06": {"on_each_member's_sign": {"agree": 3, "disagree": 0}, "on_each_pair's_order": {"agree": 3, "disagree": 0}, "mean_difference": 0.12, "mean_absolute_difference_as_percent_of_the_mean_size": 11.7, "mean_absolute_difference_in_changes_between_members_as_percent_of_their_mean_size": 21.2}}}, {"quantity": "the level +1/0 with the passivant, in eV over the valence edge of Si", "methods_and_checks": ["Plane-wave PAW DFT, with waves that fade out about a cutoff of 510 eV and end at 561, the one k-point (¼, ¼, ¼) and 0.01 eV of Gaussian smearing. The meta-GGA r²SCAN and the screened hybrid HSE06 each relaxed all the atoms, at a fixed lattice. The learned potential PET-MAD proposed the forms. Each defect is in its lowest held charge, and a group such as OH is whole unless a note says otherwise. A layer's band edges are calculated apart, in the same functional on a k-mesh, and lined up by the potential at its inner atoms. They are the bulk material's, and lack a thin layer's confinement, though a monolayer's are those of the lone sheet. A crystal's have r²SCAN's shift from spin–orbit coupling, which nothing else has, and a glass's lie in the tails of its bands. Against 10 measured activation energies of H₂'s reaction with dangling bonds and of the H's loss, with zero-point terms, HSE06 was 0.35 eV off on average (16% of their size). That missed our marks, but beat predicting no change between like cases. The others' mean misses were: HISS 0.36 eV (17%), r²SCAN 0.39 eV (18%). At the Si and Ge of a channel, its barriers counted from H₂ in the gas were on average 0.33 eV too low (21%), and its energies to free an H atom 0.48 eV too high (18%). Some of the measured barriers count from H₂ dissolved in the oxide, which could move that first error by 0.1 eV (6%) either way. Those are all in Si, SiGe, SiC or SiO₂, and no other material's, passivant's or step's energy was checked. r²SCAN's anharmonic X–H stretches were on average 2.6% from 12 measured ones, some of them on free surfaces. That failed our check, as it did no better between like cases than predicting no change. Against 10 measured levels of dangling bonds at Si and SiC under SiO₂, HSE06 was 0.58 eV off on average (28% of the gap). That failed our check, as it did no better between like cases than predicting no change. On Si its +1/0 levels were on average 0.31 eV too low (28%), and its 0/−1 levels 0.13 eV too high (12%). On SiC those of a C adatom over a second-layer C, which may not be the measured centre, were 2.01 eV too high (62%). Against 46 measured levels of main-group defects in bulk crystals, placed in the middle of such stacks' channels, HSE06 gave a value for 43, and was 0.13 eV off on average (7% of the gap). That missed our marks, but beat predicting no change between like cases. Against 24 measured levels of transition metals placed likewise, HSE06 was 0.18 eV off on average (13% of the gap). That passed our check. Against 9 measured levels in insulators, which are less surely assigned, HSE06 gave a value for 7, and was 0.54 eV off on average (8% of the insulator's calculated gap), mostly too low. That missed our marks, but beat predicting no change between like cases. Against 36 measured valence offsets at insulators, HSE06 was 0.73 eV off on average (36% of their size), mostly too low. That missed our marks, but beat predicting no change between like cases. HSE06's isotropic hyperfine couplings were a median of 22% from 9 measured ones. That missed our marks, but beat predicting no change between like cases."], "members": [{"member": "at a depth of 2.6 Å (Si121, which was bonded to two O and two Si)", "note": "In HSE06's charge +2, +1 and 0 the passivant isn't bonded to N263, as it is in the rest. A level between the two sorts moves the passivant, which may have a barrier. Bare: In HSE06 these atoms have left their sites in the clean stack, by up to 2.7 Å: in charge +1, −1 and −2, Si114 and O235; in charge 0, N263 and Si114. The energies and levels of such a charge include that rearrangement. Bare: In charge 0 the atoms ended in different forms in HSE06 and r²SCAN, so part of their difference is one of structure. Bare: In HSE06's charge +1 the defect's rebonding has left Si104 short of a bond, about 4 Å away and 4.1 Å into the Si from interface 1, Si(001) under nitrided SiO₂. A carrier on such an atom counts as staying at the defect, but the place given and the model of the images don't follow it there. With the passivant: In HSE06 these atoms have left their sites in the clean stack, by up to 2.5 Å: in charge +2, +1 and 0, N263 and Si114; in charge −1 and −2, Si114 and O235. The energies and levels of such a charge include that rearrangement. With the passivant: In charge 0 the atoms ended in different forms in HSE06 and r²SCAN, so part of their difference is one of structure.", "HSE06": 0.39, "HISS": 0.66, "TASK": 0.14, "r²SCAN": 0.22}, {"member": "at a depth of 7.6 Å (Si72, which was bonded to four Si)", "note": "In HSE06's charge 0 the passivant isn't bonded to N263, as it is in the rest. A level between the two sorts moves the passivant, which may have a barrier.", "HSE06": -0.34, "HISS": -0.22, "TASK": -0.81, "r²SCAN": -0.57}], "agreement": {"margin": 0.05, "HISS against HSE06": {"on_each_member's_sign": {"agree": 2, "disagree": 0}, "on_each_pair's_order": {"agree": 1, "disagree": 0}, "mean_difference": 0.195, "mean_absolute_difference_as_percent_of_the_mean_size": 53.4, "mean_absolute_difference_in_changes_between_members_as_percent_of_their_mean_size": 20.5}, "TASK against HSE06": {"on_each_member's_sign": {"agree": 2, "disagree": 0}, "on_each_pair's_order": {"agree": 1, "disagree": 0}, "mean_difference": -0.36, "mean_absolute_difference_as_percent_of_the_mean_size": 98.6, "mean_absolute_difference_in_changes_between_members_as_percent_of_their_mean_size": 30.1}, "r²SCAN against HSE06": {"on_each_member's_sign": {"agree": 2, "disagree": 0}, "on_each_pair's_order": {"agree": 1, "disagree": 0}, "mean_difference": -0.2, "mean_absolute_difference_as_percent_of_the_mean_size": 54.8, "mean_absolute_difference_in_changes_between_members_as_percent_of_their_mean_size": 8.2}}}]}